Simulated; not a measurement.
{"formula": "BiO2", "space_group": "Pnna", "property": "electronic permittivity and Born charges", "method": {"name": "HSE06 perturbation theory, with the ions held, on the structure from r²SCAN", "program": "dft", "known_error": "In our tests of HSE06 on 19 crystals without moments, the electronic permittivity was typically 2% from the measured one, and at worst 35% too low."}, "notes": ["The indices and the reflectance, at normal incidence, hold well below the gap and above the vibrations, and the polarisability is by Clausius and Mossotti's relation. A single permittivity is a mean over directions, and the single index and the reflectance follow from the mean electronic permittivity. The principal indices are listed lowest first, and the birefringence is their spread.", "Tensors have x along a and y in the plane of a and b, and a Born tensor is that of the atom at its site's listed position, with a row for each direction of the field. An element's sites are numbered in the structure's order.", "The structure's stability wasn't tested in HSE06.", "The values leave out spin–orbit coupling.", "The remaining notes are on the crystal's structure and ground state.", "The gap in r²SCAN is typically 20 to 30% too narrow, by our tests."], "values": {"electronic_permittivity": 5.7, "refractive_index": 2.39, "principal_refractive_indices": [2.322, 2.376, 2.462], "birefringence": 0.14, "reflectance_below_the_gap": 0.168, "electronic_polarisability_Å3_per_formula_unit": 6.51, "electronic_permittivity_tensor": [[5.65, 0, 0], [0, 6.06, 0], [0, 0, 5.39]], "born_charges_e": [{"site": "Bi1", "mean": 4.55, "tensor": [[4.39, 0.18, 0], [0.54, 5.34, 0], [0, 0, 3.91]]}, {"site": "Bi2", "mean": 5.54, "tensor": [[5.76, 0, 0], [0, 5.32, 0.49], [0, -0.57, 5.54]]}, {"site": "O1", "mean": -2.61, "tensor": [[-2.48, -0.07, -1.02], [-0.23, -3.1, 1.1], [-0.54, 0.96, -2.25]]}, {"site": "O2", "mean": -2.43, "tensor": [[-2.59, -0.09, 0.97], [0.12, -2.23, 0.4], [0.77, 0.52, -2.47]]}]}, "structure": {"cell": {"a": 5.805, "b": 12.079, "c": 5.096}, "sites": [["Bi", "4c", 0.25, 0, 0.2237], ["Bi", "4d", 0.6313, 0.25, 0.25], ["O", "8e", 0.0761, 0.0951, 0.9255], ["O", "8e", 0.1283, 0.6792, 0.0047]], "relaxed_in": "r²SCAN", "starting_structure": "a guess, made by putting other elements into another crystal's structure, and relaxing or resizing it with learned potentials"}, "ground_state": {"method": "r²SCAN", "program": "dft", "energy_above_hull_meV_per_atom": 1, "magnetic_order": "none"}, "run_times": {"this_property": ["HSE06 single point (24 atoms, 18 k-points): 40 s on 16 vCPUs (AMD EPYC).", "HSE06 DFPT permittivity and Born charges with their ground state (24 atoms, 18 k-points, further k-points of its own for the field's response): 92 s on 32 vCPUs (AMD EPYC).", "Together these used 60 vCPU-minutes."]}}